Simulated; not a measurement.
{"material": "PtBi₂ with Pd on 3 of 8 Pt sites and In on 6 of 16 Bi sites", "family": "alloyed compounds of solder joints and wire bonds", "design": {"compound": "PtBi2", "pad_additive": "Pd", "pad_percent": 40, "solder_additive": "In", "solder_percent": 40}, "formula": "Pt5Pd3Bi10In6", "started_from": "a structure of the plain compound from a list of calculated crystals, which a learned potential may have relaxed", "space_group_of_that_start": "Pbca", "method": "r²SCAN, at 0 K, with the cell and atoms relaxed and without spin–orbit coupling. Most runs of bands are", "check_against_measurements": {"summary": "For plain compounds the change of volume passed its check against diffraction, where differences between two missed by 1.6 percentage points (root mean square, 106 crystals), or 2.1 for those of Fe and Co (19). So did an additive's effect on it in alloys without Fe or Co, missing by 0.8 in 10 series. The heat was compared with calorimetry on 52 crystals, and on 11 additions, whose effects it missed by 3.7 kJ for each mole of atoms, against a bar of 2.5, and the energy above rivals is unchecked.", "properties": {"change of volume": {"bar": "missed, with an error in an additive's effect of 1.01 percentage points in alloys with Fe or Co, the only ones that missed, against a bar of 1 and 1.7 for predicting no change", "least_change_taken_as_resolved": "2.2 percentage points"}, "heat of reaction": {"bar": "missed, with an error in a change of 11 kJ for each mole of atoms, against a bar of 8 and 27 for predicting no change", "least_change_taken_as_resolved": "11.1 kJ/mol of atoms"}}}, "warnings": "The compound is in the lowest of the ordered structures that were tried, which isn't always the one that is known, and it may form only when hot or under pressure. Most measured compounds of Cu, Ni, Fe and Co give out more heat than is calculated, so a positive heat needn't mean that one doesn't form. The rivals are the elements and a list of binary compounds, calculated in the same way, with no solid solutions or ternary compounds. Phonons aren't tested.", "volume_change_on_forming_from_the_solid_elements_percent": -5.24, "heat_of_formation_kJ_per_mole_of_atoms": -28.01, "energy_above_its_rivals_kJ_per_mole_of_atoms": 8.57, "rivals_lowest_mixture_by_shares_of_the_atoms": {"Bi": 0.062, "Pd2In3": 0.312, "PtBi2": 0.531, "PtIn2": 0.094}, "largest_move_of_an_atom_on_relaxing_angstrom": 0.52, "largest_strain_of_the_cells_shape_percent": 4.0, "passes_the_test_of_stability": false, "test_of_stability": "On relaxing, no atom moves by over 0.6 Å and the cell's shape strains by at most 12%. The crystal also lies at most 5 kJ for each mole of atoms above its rivals, or, if the compound without additives already lies above its own rivals, at most 5 kJ more than that.", "volume_cubic_angstrom_per_atom": 25.563, "density_g_per_cm3": 11.025, "structure_before_relaxing": {"cell_angstrom": [[6.744, 0.0, 0.0], [0.0, 6.81, 0.0], [0.0, 0.0, 13.3759]], "symbols": ["Bi", "Bi", "Bi", "Bi", "In", "Bi", "Bi", "In", "In", "Bi", "Bi", "In", "Bi", "In", "Bi", "In", "Pd", "Pd", "Pt", "Pt", "Pt", "Pt", "Pd", "Pt"], "fractional_positions": [[0.37419, 0.5384, 0.18434], [0.64137, 0.80882, 0.06398], [0.14137, 0.80882, 0.43602], [0.87419, 0.9616, 0.81566], [0.35863, 0.30882, 0.43602], [0.87419, 0.5384, 0.31566], [0.62581, 0.4616, 0.81566], [0.62581, 0.0384, 0.31566], [0.37419, 0.9616, 0.68434], [0.12581, 0.0384, 0.18434], [0.85863, 0.30882, 0.06398], [0.12581, 0.4616, 0.68434], [0.14137, 0.69118, 0.93602], [0.85863, 0.19118, 0.56398], [0.35863, 0.19118, 0.93602], [0.64137, 0.69118, 0.56398], [0.50349, 0.66662, 0.3701], [0.50349, 0.83338, 0.8701], [0.49651, 0.33338, 0.6299], [0.00349, 0.83338, 0.6299], [0.00349, 0.66662, 0.1299], [0.99651, 0.33338, 0.8701], [0.49651, 0.16662, 0.1299], [0.99651, 0.16662, 0.3701]]}, "structure_after_relaxing": {"cell_angstrom": [[6.8094, -0.016, -0.0053], [-0.016, 6.8921, 0.2168], [-0.0112, 0.4269, 13.0863]], "symbols": ["Bi", "Bi", "Bi", "Bi", "In", "Bi", "Bi", "In", "In", "Bi", "Bi", "In", "Bi", "In", "Bi", "In", "Pd", "Pd", "Pt", "Pt", "Pt", "Pt", "Pd", "Pt"], "fractional_positions": [[0.37677, 0.50065, 0.19483], [0.6436, 0.78813, 0.07216], [0.16136, 0.78802, 0.44103], [0.87081, 0.99061, 0.8098], [0.31144, 0.29108, 0.44335], [0.87784, 0.51466, 0.32695], [0.63053, 0.49266, 0.80493], [0.6363, -0.01267, 0.30978], [0.35333, 1.03059, 0.69334], [0.12977, 0.00867, 0.18624], [0.8616, 0.29452, 0.06547], [0.15363, 0.51869, 0.68873], [0.13942, 0.70504, 0.93319], [0.7911, 0.1766, 0.54821], [0.35746, 0.2081, 0.92804], [0.69428, 0.69885, 0.5606], [0.51016, 0.62827, 0.38611], [0.50273, 0.85198, 0.8684], [0.49178, 0.37583, 0.61418], [0.01469, 0.87642, 0.62563], [0.00798, 0.64113, 0.13367], [0.99717, 0.35547, 0.86318], [0.49836, 0.14479, 0.12906], [0.9879, 0.1319, 0.37316]]}, "unchecked_band_gap_on_the_k_mesh_eV_negative_for_an_overlap": {"r²SCAN": -0.37, "HSE06 (r²SCAN's plus their difference on a coarser mesh)": -0.45}, "additives_sites": "One ordered arrangement, the lowest that the learned potential PET-MAD found on relaxing candidates. It also gave the starting volume.", "run_times": ["search of arrangements with the learned potential PET-MAD (24 atoms): 171 s on 16 vCPUs (AMD EPYC).", "r²SCAN relaxation of the cell, 2 runs (24 atoms): 1,030 to 2,706 s each on 16 vCPUs (AMD EPYC, Intel Xeon).", "r²SCAN bands in the DFT code, 2 runs (24 atoms): 17 to 372 s each on 16 vCPUs (AMD EPYC, Intel Xeon).", "HSE06 bands in the DFT code (24 atoms): 1,367 s on 16 vCPUs (Intel Xeon)."]}